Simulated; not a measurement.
{"formula": "Zn3Ga3Al", "space_group": "R-3", "property": "Bader charges", "method": {"name": "r²SCAN, with Bader's analysis of the density", "program": "our DFT code", "known_error": "In our tests on over 100 crystals, our DFT code's and VASP's mean charges of an element differed by 0.01 e in the median, and by about 0.3 e at most, in perchlorates, where our DFT code's match a calculation with all the electrons."}, "notes": ["A Bader charge is not an oxidation state: in a salt it's usually smaller, and in an alloy it also counts how the atoms share the space.", "Our own script averages the atoms' charges, and gives any maximum of the density on a bond between two like atoms of a non-metal or metalloid to those atoms.", "Electrons between the atoms, as in an electride, count as an atom's unless the density has a maximum there."], "structure": {"cell": {"a": 7.428, "c": 13.984}, "sites": [["Zn", "18f", 0.0565, 0.2352, 0.4166], ["Ga", "18f", 0.0379, 0.2374, 0.9152], ["Al", "6c", 0, 0, 0.2529]], "relaxed_in": "r²SCAN", "starting_structure": "a calculated one from the Alexandria database"}, "values": {"mean_charges_e": {"Zn": -0.06, "Ga": -0.17, "Al": 0.7}, "mean_basin_volumes_Å3": {"Zn": 15.2, "Ga": 17.4, "Al": 13.3}}, "ground_state": {"method": "r²SCAN", "program": "our DFT code", "energy_above_hull_meV_per_atom": 94, "magnetic_order": "none"}, "run_times": {"this_property": ["Our DFT code, r²SCAN single point with Bader charges (14 atoms, 500 k-points): 16 s on 16 vCPUs (AMD EPYC)."]}}